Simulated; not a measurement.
{"formula": "BiSbTe", "space_group": "Pnma", "property": "electronic permittivity and Born charges", "method": {"name": "HSE06 perturbation theory, with the ions held, on the structure from r²SCAN+rVV10", "program": "dft", "known_error": "In our tests of HSE06 on 19 crystals without moments, the electronic permittivity was typically 2% from the measured one, and at worst 35% too low."}, "notes": ["HSE06, or a U, can also open a gap in a crystal that is really a metal, and an insulator's response then doesn't apply to it."], "caution": "The crystal's structure or ground state is in some doubt; see the notes after the results.", "structure": {"cell": {"a": 8.396, "b": 4.266, "c": 11.088}, "sites": [["Bi", "4c", 0.1492, 0.25, 0.2235], ["Sb", "4c", 0.1145, 0.25, 0.4924], ["Te", "4c", 0.085, 0.25, 0.8487]], "relaxed_in": "r²SCAN+rVV10", "starting_structure": "a calculated one from the Alexandria database"}, "values": {"electronic_permittivity": null, "refractive_index": null, "principal_refractive_indices": null, "birefringence": null, "reflectance_below_the_gap": null, "electronic_polarisability_Å3_per_formula_unit": null, "electronic_permittivity_tensor": null, "born_charges_e": null}, "ground_state": {"method": "r²SCAN+rVV10", "program": "dft", "energy_above_hull_meV_per_atom": 64, "magnetic_order": "none"}, "notes_on_the_results": {"notes": ["No permittivity is given. The response's own run in HSE06 ended with no gap, or almost none. It had only one start, so its state needn't be the lowest.", "The crystal has no gap in r²SCAN+rVV10, and a separate run found one of 0.08 eV in HSE06. Band gap in HSE06, with spin–orbit coupling: none, or under 0.05 eV, against 0.08 eV without it.", "The remaining notes are on the crystal's structure and ground state.", "The ground state's bands, in r²SCAN+rVV10, touch or overlap only slightly, and that functional can close a real gap.", "Spin–orbit coupling takes the ground state's density of states at the Fermi level from 0.00 to 0.05 per eV per atom."]}, "run_times": {"this_property": ["HSE06 single point (12 atoms, 24 k-points): 25 s on 16 vCPUs (AMD EPYC)."]}}